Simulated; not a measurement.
{"formula": "Sc4CoPt3", "space_group": "Pmmm", "property": "relaxed structure and formation energy", "method": {"name": "r²SCAN", "program": "our DFT code", "known_error": "On magnetic metals in our tests, it missed measured formation enthalpies by 0.08 eV per atom and volumes by 2% on average. Its competing phases and elements may have used one too. Put on one zero, their energies agreed within 0.13 meV per atom in nine of ten, but about one magnetic run in fifty ended in another state."}, "notes": ["A learned potential took the relaxation's first steps, and DFT finished it. No distortion of lower symmetry was looked for, except any that an order of spins or orbitals brings, so the crystal may be unstable against one.", "The values with spin–orbit coupling rest on a further run, with no atom moved and the spins started along c. All the others leave it out. In our tests on six compounds, our DFT code and VASP differed by 0.01 eV per atom on average in the coupling's effect on the formation energy.", "The hull is built from a list of measured and predicted phases of these elements, in the same method. Most of those were relaxed by a learned potential and then loosely by DFT, which in a few left the potential's cell as it was.", "In our tests the cohesive energies of 22 transition metals missed by 0.4 eV per atom on average, and a compound carries its elements' errors in proportion.", "The states at the Fermi level are averaged over about 0.1 eV.", "A label such as Sc1 counts that element's sites, in the structure's order.", "The formation energy is relative to hcp Sc (ferromagnetic in r²SCAN, unlike the real metal; the moments lower that metal by about 40 meV per Sc atom), ferromagnetic fcc Co (lower in r²SCAN than its usual form) and fcc Pt.", "r²SCAN puts the magnetic metals Cr, Fe and Co too low in energy beside many of their compounds, so one that has been made can seem unstable, most of all where that element is among its competing phases. In our tests, the formation energies of CoSb, Co₂P, Zr₂Co, HfCo₂, FeGe, FeSi and Cr₃Si lay about 0.1 to 0.2 eV per atom above measured ones, but those of Pt's alloys with Cr or Fe (CrPt₃, FePt, FePt₃ and Fe₃Pt) lay about as far below.", "r²SCAN can give a metal moments that are too large, or that the real one lacks, and can choose the wrong order."], "structure": {"cell": {"a": 3.316, "b": 4.565, "c": 9.122}, "sites": [["Sc", "1a", 0, 0, 0], ["Sc", "1c", 0, 0, 0.5], ["Sc", "2r", 0, 0.5, 0.2436], ["Co", "1f", 0.5, 0.5, 0], ["Pt", "1h", 0.5, 0.5, 0.5], ["Pt", "2s", 0.5, 0, 0.2494]], "relaxed_in": "r²SCAN", "before_relaxation": {"source": "a calculated one from the Alexandria database", "space_group": "Pmmm", "cell": {"a": 3.234, "b": 4.644, "c": 9.245}, "sites": [["Sc", "1a", 0, 0, 0], ["Sc", "1c", 0, 0, 0.5], ["Sc", "2r", 0, 0.5, 0.2396], ["Co", "1f", 0.5, 0.5, 0], ["Pt", "1h", 0.5, 0.5, 0.5], ["Pt", "2s", 0.5, 0, 0.2471]]}}, "values": {"formation_energy_eV_per_atom": -1.08, "energy_above_hull_meV_per_atom": 8, "cohesive_energy_eV_per_atom": 5.82, "band_gap_eV": 0.0, "states_at_fermi_level_per_eV_per_atom": 0.31, "unenhanced_sommerfeld_coefficient_mJ_per_K2_per_mol_of_atoms": 0.73, "density_g_per_cm3": 9.91, "volume_Å3_per_atom": 17.26, "magnetic_order": "antiferromagnetic", "kind_of_order_is_decided_in_this_method": true, "net_moment_μB_per_formula_unit": 0.0, "formation_energy_with_spin_orbit_eV_per_atom": -1.065, "band_gap_with_spin_orbit_eV": 0.0, "states_at_fermi_level_with_spin_orbit_per_eV_per_atom": 0.3, "dimensions_of_bonding": 3, "is_polar": false, "nearest_neighbours_Å": {"Sc–Co": 2.77, "Sc–Pt": 2.82}, "neighbours": {"Sc1": "4 Pt at 2.82 Å, 4 Co at 2.82 Å and 6 Sc (4 at 3.19 and 2 at 3.32 Å)", "Sc2": "8 Pt at 2.82 Å and 6 Sc (4 at 3.27 and 2 at 3.32 Å)", "Sc3": "2 Co at 2.77 Å, 6 Pt (4 at 2.82 and 2 at 2.87 Å) and 6 Sc (2 at 3.19, 2 at 3.27 and 2 at 3.32 Å)", "Co": "8 Sc (4 at 2.77 and 4 at 2.82 Å) and 4 Pt at 3.22 Å", "Pt1": "8 Sc (4 at 2.82 and 4 at 2.87 Å) and 6 Pt (4 at 3.23 and 2 at 3.32 Å)", "Pt2": "8 Sc at 2.82 Å, 2 Co at 3.22 Å and 4 Pt (2 at 3.23 and 2 at 3.32 Å)"}, "shortest_distances_of_other_pairs_Å": {"Co–Co": 3.32}, "lowest_mixture_of_other_formulas": [{"formula": "ScPt", "space_group": "Cmcm", "share_of_atoms": 0.5, "formation_energy_eV_per_atom": -1.32, "structure_is_from": "OQMD"}, {"formula": "Sc2CoPt", "space_group": "Fm-3m", "share_of_atoms": 0.5, "formation_energy_eV_per_atom": -0.857, "structure_is_from": "the Materials Project"}], "energy_above_that_mixture_meV_per_atom": 8}, "notes_on_the_results": {"notes": ["The ScPt in the mixture lies 15 meV per atom below a measured form, which is in space group Pm-3m (COD 1523662).", "Another structure of this formula, one built by analogy with a form of LiSc₄Pt₃, in space group I4/mmm, lies 5 meV per atom below the crystal, which counts as a tie, and has nearly the same volume.", "The relaxed crystal is itself among the listed phases, one from Alexandria."]}, "run_times": {"relaxation_and_ground_state": ["The learned potential PET-OMat, first guess at the structure, which DFT may not use (8 atoms): 11 s on 4 vCPUs (AMD EPYC).", "Our DFT code, r²SCAN single point, 7 runs (8 atoms): from 15 s (288 k-points, light settings) to 35 s (384 k-points, spin-polarised, light settings) on 4 vCPUs (AMD EPYC), summing to 3.0 min.", "Our DFT code, r²SCAN single point, 12 runs (spin-polarised): from 16 s (16 atoms, 144 k-points, light settings) to 43 s (32 atoms, 96 k-points, light settings) on 16 vCPUs (AMD EPYC), summing to 4.9 min.", "Our DFT code, r²SCAN relaxation, 3 runs (spin-polarised, 5 steps): from 20 s (8 atoms, 288 k-points) to 48 s (16 atoms, 128 k-points) on 16 vCPUs (AMD EPYC), summing to 1.8 min.", "Our DFT code, r²SCAN single point with band energies (16 atoms, 320 k-points, bands at 174 k-points, spin-polarised): 68 s on 16 vCPUs (AMD EPYC).", "Our DFT code, r²SCAN single point with density of states (16 atoms, 70 k-points, 560-point k-mesh for the density of states, spin-polarised): 29 s on 16 vCPUs (AMD EPYC).", "Our DFT code, r²SCAN+SOC single point with density of states (16 atoms, 70 k-points, 560-point k-mesh for the density of states): 4.8 min on 16 vCPUs (AMD EPYC).", "Together these used 3.7 vCPU-hours."]}}